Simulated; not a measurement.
{"formula": "CaIrGa3Al", "space_group": "Pmma", "property": "electric field gradients and quadrupole couplings", "method": {"name": "r²SCAN", "program": "dft", "known_error": "These runs use's own PAW data, which differ from the ground state's."}, "notes": ["The gradients are for atoms at rest. Vzz is the tensor's principal value of largest size. A coupling is the size of eQVzz/h, for the isotope's tabulated quadrupole moment Q (Stone, IAEA, INDC(NDS)-0833, 2021). A site's number counts its element's sites in the structure's order.", "Spin–orbit coupling is left out, which can move the gradients at and beside Ir. In our tests it moved some heavy elements' by next to nothing, and Bi's in Bi₂Se₃ by over half."], "caution": "Some of these results are doubtful; see the notes after them.", "values": {"sites": {"Ca": {"Vzz_1e21_V_per_m2": -2.6, "asymmetry": 0.78, "isotope": "43Ca", "quadrupole_coupling_size_MHz": 2.57, "highest_NQR_line_MHz": 0.515}, "Ir": {"Vzz_1e21_V_per_m2": 1.93, "asymmetry": 0.78, "Vzz_axis": "along c", "isotope": "191Ir", "quadrupole_coupling_size_MHz": 38.1, "highest_NQR_line_MHz": 20.9}, "Ga1": {"Vzz_1e21_V_per_m2": -3.68, "asymmetry": 0.89, "isotope": "69Ga", "quadrupole_coupling_size_MHz": 15.2, "highest_NQR_line_MHz": 8.54}, "Ga2": {"Vzz_1e21_V_per_m2": 6.03, "asymmetry": 0.8, "isotope": "69Ga", "quadrupole_coupling_size_MHz": 24.9, "highest_NQR_line_MHz": 13.7}, "Al": {"Vzz_1e21_V_per_m2": -7.34, "asymmetry": 0.14, "isotope": "27Al", "quadrupole_coupling_size_MHz": 26.0, "highest_NQR_line_MHz": 7.77}}}, "structure": {"cell": {"a": 7.852, "b": 4.007, "c": 6.93}, "sites": [["Ca", "2e", 0.25, 0, 0.387], ["Ir", "2e", 0.25, 0, 0.8098], ["Ga", "2f", 0.25, 0.5, 0.0604], ["Ga", "4j", 0.0605, 0.5, 0.6925], ["Al", "2a", 0, 0, 0]], "relaxed_in": "r²SCAN", "starting_structure": "a calculated one from the Open Quantum Materials Database"}, "ground_state": {"method": "r²SCAN", "program": "dft", "energy_above_hull_meV_per_atom": 59, "magnetic_order": "none"}, "notes_on_the_results": {"notes": ["At Ir, a coarser mesh of k-points changes the gradient by 13%.", "By Löwdin's projections in the DFT code, Ir's d orbitals hold 8.16 electrons, and dxy + dx²−y² − (dxz + dyz)/2 − dz² is −0.07, with z along the axis of Vzz. These counts move charge from anions to cations, so they compare only between sites with like neighbours, and to about 0.03 electron. A positive imbalance makes Vzz more positive, but uneven p orbitals, which aren't counted, often outweigh it.", "The gradient at Ir is less sure than the known error says.", "At Ca, Ga1, Ga2 and Al, a coarser mesh of k-points may change the gradient by up to a quarter, or by 0.04 × 10²¹ V/m² where it is small.", "Where the asymmetry is near 1, Vzz's sign and axis say little."]}, "run_times": {"this_property": ["r²SCAN single point with electric field gradients (12 atoms, 840 k-points): 31 s on 4 vCPUs (AMD EPYC).", "r²SCAN single point with electric field gradients on a coarser k-mesh as a check (12 atoms, 400 k-points): 42 s on 4 vCPUs (Intel Xeon).", "r²SCAN single point (12 atoms, 400 k-points): 47 s on 4 vCPUs (AMD EPYC).", "Together these used 8.0 vCPU-minutes."]}}